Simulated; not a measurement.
{"formula": "FrNaPo", "space_group": "P4/nmm", "property": "effective masses", "method": {"name": "r²SCAN+rVV10 without spin–orbit coupling or phonons, as the bare bands' conductivity masses, averaged over each edge's carriers at 300 K", "program": "The DFT code and BoltzTraP2 26.3.1"}, "notes": ["A carrier's mass is the harmonic mean over directions.", "The distance to the next band is the least at one k-point, among the states within 0.1 eV of the edge.", "Spin–orbit coupling on its heavy atoms can change the masses markedly.", "Spin–orbit coupling splits a degenerate valence top, and can make the holes' density-of-states mass lighter.", "The remaining notes are on the crystal's structure and ground state.", "Nearly all the compounds of Fr and Po from which the hull is built are copies of like elements' compounds, so a missing competing phase is likelier than usual.", "Without spin–orbit coupling, the gap in r²SCAN+rVV10 of a compound of Pb, Bi or Po can be far wider than the real one, as it is in PbTe and Bi₂Te₃.", "With spin–orbit coupling a gap in r²SCAN+rVV10 is usually too narrow, so it needn't be nearer the real one than the gap without."], "caution": "Some of these results are doubtful; see the notes after them.", "values": {"electron_mass_mₑ": 0.17, "electron_masses_by_direction_mₑ": {"in the ab plane": 0.17, "along c": 0.18}, "electron_density_of_states_mass_mₑ": 0.17, "effective_density_of_conduction_states_at_300_K_per_cm3": 1.7e+18, "conduction_bottom_at": "Γ", "distance_to_the_next_conduction_band_eV": 0.98, "hole_mass_mₑ": 1.3, "hole_masses_by_direction_mₑ": {"in the ab plane": 1.0, "along c": 3.0}, "hole_density_of_states_mass_mₑ": 2.1, "effective_density_of_valence_states_at_300_K_per_cm3": 7.6e+19, "valence_top_at": "Z", "distance_to_the_next_valence_band_eV": 0.0}, "structure": {"origin_choice": 2, "cell": {"a": 5.43, "c": 8.806}, "sites": [["Fr", "2c", 0.25, 0.25, 0.3458], ["Na", "2a", 0.75, 0.25, 0], ["Po", "2c", 0.25, 0.25, 0.8022]], "relaxed_in": "r²SCAN+rVV10", "starting_structure": "a guess, made by putting other elements into another crystal's structure, with its cell estimated from like compounds, by learned potentials and a fit to DFT's volumes"}, "ground_state": {"method": "r²SCAN+rVV10", "program": "dft", "energy_above_hull_meV_per_atom": 0, "magnetic_order": "none"}, "notes_on_the_results": {"notes": ["Two bands meet at the valence top, to within 5 meV."], "on_the_method": {"known_error": "Spin–orbit coupling takes much of this crystal's gap, so these masses can be far off, which our tests don't cover."}}, "run_times": {"this_property": ["r²SCAN+rVV10 single point with band energies (6 atoms, 36 k-points, bands at 30 k-points): 13 s on 4 vCPUs (Intel Xeon).", "r²SCAN+rVV10 single point with band energies, 5 runs (6 atoms, 36 k-points): from 13 s (bands at 133 k-points) to 28 s (bands at 320 k-points) on 16 vCPUs (Intel Xeon), summing to 85 s.", "BoltzTraP2, band interpolation and Boltzmann transport (6 atoms, 6 bands, 432 irreducible k-points): 10 s on 4 vCPUs (Intel Xeon).", "Together these used 24 vCPU-minutes."]}}